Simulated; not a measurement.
{"formula": "YB2C2", "space_group": "P4/mbm", "property": "surface energy and work function", "of": {"face": "(1 0 0)", "termination": "half a plane of Y, with B at 0.73 Å beneath it as cut"}, "method": {"name": "r²SCAN on a slab", "program": "dft", "known_error": "In our r²SCAN tests, work functions were 0.2 eV too low on average and up to 0.7 (37 faces of 16 crystals), and five elements' mean surface energies within 21% of measurement; compounds' are untested."}, "notes": ["The surface stress is rough: in our test on one face of a metal, it went from 0.8 to 1.9 N/m with the mesh and the thickness.", "The cut leaves half of one plane on each side, and a face that ends in a whole plane can have very different values.", "The cut breaks 20.9 Y–B (2.74 Å), 20.9 Y–C (2.68 Å), 10.5 B–C (1.60 Å) and 5.2 B–B (2.06 Å) bonds per nm², for the two new faces together.", "The slab is bare and stoichiometric. A learned potential (PET-OMat) chose its cut and starting positions, from which r²SCAN relaxed it. A reconstruction may have been missed, and no other thickness was tried."], "values": {"surface_energy_J_per_m2": 2.31, "work_function_eV": 2.16, "tensile_surface_stress_averaged_over_directions_N_per_m": 0.1, "outer_atoms_move_out_from_slab_middle_A": {"Y": -0.2}}, "structure": {"cell": {"a": 5.336, "c": 3.578}, "sites": [["Y", "2a", 0, 0, 0], ["B", "4h", 0.1366, 0.6366, 0.5], ["C", "4h", 0.338, 0.838, 0.5]], "relaxed_in": "r²SCAN", "starting_structure": "a calculated one from the Materials Project", "slab": {"atoms": 60, "thickness_A": 16.0, "surface_cell": {"a": 5.34, "b": 7.16, "gamma": 90.0}}}, "ground_state": {"method": "r²SCAN", "program": "dft", "energy_above_hull_meV_per_atom": 0, "magnetic_order": "none"}, "notes_on_the_results": {"notes": ["Another cut of this face gives 2.42 J/m², as the mean of its two sides."]}, "run_times": {"this_property": ["The learned potential PET-OMat, first guess at the structure, which DFT may not use (10 atoms): 9 s on 4 vCPUs (Intel Xeon).", "The learned potential PET-OMat, screening and relaxations of candidate slabs, 3 runs (at most 112 atoms): from 70 s (1 face) to 4.0 min (12 faces) on 16 vCPUs, summing to 8.5 min.", "r²SCAN relaxation in a fixed cell, 6 runs (cell with vacuum): from 18 s (30 atoms, 49 k-points, 5 steps) to 90 s (80 atoms, 24 k-points, 8 steps) on 16 vCPUs (AMD EPYC), summing to 5.3 min.", "r²SCAN single point, 12 runs: from 9 s (10 atoms, 2,299 k-points) to 97 s (80 atoms, 54 k-points, cell with vacuum) on 16 vCPUs (AMD EPYC), summing to 7.8 min.", "Together these used 5.8 vCPU-hours.", "These runs were for 6 cuts of its faces together."]}}